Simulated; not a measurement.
{"formula": "RhSbS3", "space_group": "Pnma", "property": "point defect", "of": {"defect": "Sb on S's site", "site": ["S", "4c", 0.4952, 0.25, 0.6014]}, "method": {"name": "r²SCAN supercell at one k-point, searched from several starting structures in PBEsol, corrected for its size, and set against HSE06's band edges", "program": "VASP 6.6.1, with our DFT code for the band edges and the permittivity, and pydefect 0.10.1 for the correction"}, "notes": ["This method has missed carriers that trap themselves on low-spin Co in its oxides, so it may miss one on Rh here, and a level near a band edge may in truth be deeper.", "Only the nearest neighbours are listed, so longer bonds may be left out."], "caution": "Some of these results are doubtful; see the notes after them.", "structure": {"cell": {"a": 8.754, "b": 3.666, "c": 12.498}, "sites": [["Rh", "4c", 0.1637, 0.25, 0.048], ["Sb", "4c", 0.0108, 0.25, 0.6697], ["S", "4c", 0.1745, 0.25, 0.4948], ["S", "4c", 0.2989, 0.25, 0.2109], ["S", "4c", 0.4952, 0.25, 0.6014]], "relaxed_in": "r²SCAN", "starting_structure": "a calculated one from the Alexandria database"}, "values": {"host_band_gap_eV": 1.24, "stable_charges": [0, -1], "transition_levels": [{"charges": "0/-1", "above_valence_band_eV": 0.03, "below_conduction_band_eV": 1.22}], "formation_energy_with_fermi_level_at_valence_band_top_eV": {"0": 2.1, "-1": 2.12}, "formation_energy_with_fermi_level_in_mid_gap_eV": 1.5, "growth_for_these_energies": {"favours_the_defect": "most", "chemical_potentials_from_elements_at_0_K_eV": {"Sb": -0.42, "S": -0.23}, "in_equilibrium_with": ["the phases into which the crystal would decompose, in its place", "solid RhSbS₄ from Alexandria", "solid RhSbS from the Materials Project", "solid Sb₂S₃ from the Materials Project"]}, "opposite_growth": {"chemical_potentials_from_elements_at_0_K_eV": {"Sb": -0.55, "S": -0.23}, "in_equilibrium_with": ["the phases into which the crystal would decompose, in its place", "solid RhSbS from the Materials Project", "solid RhS₂ (structure by analogy)"], "adds_to_formation_energy_eV": 0.13}, "unpaired_electrons": {"0": 1, "-1": 0}}, "ground_state": {"method": "r²SCAN", "program": "our DFT code", "energy_above_hull_meV_per_atom": 12, "magnetic_order": "none"}, "notes_on_the_results": {"notes": ["Charges from +1 to −1 were calculated, in a supercell of 60 atoms whose images lie 9.5 Å apart. There, at one mean-value k-point, away from Γ, VASP relaxed ten defect structures with PBEsol, and then, with r²SCAN, the best at each charge that the defect held. A relaxation stops, often at its first step in the second functional, once it is predicted to gain under 4 meV more in the first or 8 meV in the second, and that gain is counted. One that runs out of steps may have up to 50 meV left. The size correction (after Kumagai and Oba) uses a static permittivity of 17 to 46 by axis. Of three sites it is on the one that is lowest at a charge of −1, by 0.17 and 0.19 eV in PBEsol. Its other charges were started only there, and on another site its levels may differ.", "Aligned by the mean electrostatic potential, HSE06's valence-band top lies 0.34 eV below r²SCAN's, and its conduction-band bottom 0.14 eV above r²SCAN's, whose gap is 0.76 eV with the supercell's settings. These values leave out spin–orbit coupling, which hardly changes the ground state's gap. Unless it is said below, a deep level stays put while those edges move, so its depth changes by that edge's shift.", "At a charge of 0 the hole has a wide orbital made of the band's own states, so that hole's energy is counted from the valence-band top, and moves with it from r²SCAN to HSE06.", "At a charge of −1, it has 3 Rh at 2.55 Å and 1 Sb at 2.98 Å, where S had 3 Rh at 2.39 Å and 1 Sb at 2.86 Å. At a charge of 0, with one unpaired electron and 54% of the atoms' spin on three Rh, one Sb and one S, it has 3 Rh at 2.51 to 2.56 Å, where S had 3 Rh at 2.39 Å and 1 Sb at 2.86 Å (of which 1 Sb is now 3.07 Å away).", "These energies put the crystal 12 meV per atom above its competing phases of other formulas, which is within the functional's error, so it is taken as level with them, which narrows the chemical potentials' range or fixes them.", "With the Fermi level at the valence-band top, the formation energy is 2.19 eV at a charge of +1. By these runs that charge is never stable, and in a larger cell the defect may not keep it.", "The remaining notes are on the crystal's structure and ground state.", "Without spin–orbit coupling, a narrow gap in r²SCAN of a compound of Sb, Te, Hg or Tl can be too wide as well as too narrow."], "on_the_method": {"known_error": "This sort of defect wasn't checked systematically, but donors' levels deeper than 0.1 eV were 0.4 eV from measured ones on average, and anion vacancies' 0.6 eV; formation energies were 0.5 eV off for Schottky and Frenkel pairs, nearly all in halides, and a like calculation of neutral oxygen vacancies was 0.8 eV off."}}, "run_times": {"this_property": ["Our DFT code, r²SCAN single point (20 atoms, 30 k-points): 11 s on 4 vCPUs (Intel Xeon).", "Our DFT code, HSE06 single point with band energies (20 atoms, 48 k-points, bands at 6 k-points): 90 s on 32 vCPUs (AMD EPYC).", "Our DFT code, HSE06 single point (20 atoms, 48 k-points): 70 s on 32 vCPUs (AMD EPYC).", "Our DFT code, r²SCAN single point with band energies (20 atoms, 48 k-points, bands at 4 k-points): 37 s on 4 vCPUs (Intel Xeon).", "Our DFT code, r²SCAN DFPT Γ-point phonons, permittivity and Born charges with their ground state (20 atoms, 60 k-points, further k-points of its own for the field's response): 1.9 min on 16 vCPUs (AMD EPYC).", "pydefect, finite-size charge corrections, 10 runs: 2 s each on 4 vCPUs, summing to 20 s.", "Its runs, timed or not, include those on the perfect crystal, and any on an element, but not those behind its hull of competing phases."]}}